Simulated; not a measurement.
{"material": "amorphous SiO₂/largely crystalline HfO₂ with an oxide layer of 75% Li and 25% Eu", "family": "dipole layers between amorphous silica and largely crystalline hafnia", "design": {"dopant": "Li", "codopant": "Eu", "share": 25}, "added_cations_1e14_per_cm2": {"Eu": 1.81, "Li": 5.44}, "method": "Learned potentials made this structure. NEP89 quenched the two films, and PET-MAD relaxed them, and then, with every mass set to 25 u, melted the middle of the stack at 5000 K, held it at 3200 K for 4.5 ps, cooled it to 1400 K in 9 ps and then to 100 K, and relaxed it. r²SCAN in VASP at 420 eV (PAW, Γ point, dipole correction) then relaxed it for up to 12 steps, towards 0.12 eV/Å. Atoms tagged 0 stayed where the potentials put them, and those tagged 2 moved as one body. A threshold shift is the vacuum step of a blank, which is the same stack with a layer of HfO₂, less this stack's. The learned potential is poor for open 4f shells, so it melted Y in place of Eu, and only the DFT relaxation tells the two apart. There Eu is trivalent, with its 4f electrons held in the core, so their levels are left out of the gap. Our DFT code has no PAW file of Eu, Gd or Yb with 4f in the core, so VASP calculated these cells. The undoped ones are our DFT code's.", "check_against_measurements": "This method missed its check: for six elements, differences between mean shifts were 0.32 V off, where 0.25 was allowed and predicting no change gives 0.44. That supports a large change's direction, and not its size. The other quantities are unchecked. No measured shift was compared for Eu. No measured shift was compared for Li.", "limits": "There is no silicon channel, gate metal or fixed charge, and the layer was put at the interface by hand. The potentials have no explicit long-range electrostatics. PET-MAD's energies favour large dipoles more than r²SCAN's do, so it probably exaggerates differences between layers. The slab's free faces can set its gap. The melt's height is fixed by an assumed volume for each oxide, which the added thickness mostly repeats.", "note": "This is one small glass. Its step scatters from glass to glass by 0.6 to 1.2 V, depending on the layer, so only the mean of many is a prediction. A state's shares are of its weight inside VASP's PAW spheres, and another division would give other shares.", "zero_of_the_shifts": "The blank only adds HfO₂ to HfO₂, which should shift nothing, yet its vacuum step lies 0.26 ± 0.05 V from that of the stack with no layer, for an unknown cause. So the zero of these shifts is unsure by about that much, and those from the blank were mostly more negative than the measured ones.", "threshold_shift_of_all_cells_V": {"mean": -0.708, "standard_error": 0.075, "cells": 128, "mean_from_the_stack_with_no_layer": -0.443}, "r2SCAN": {"vacuum_step_hafnia_less_silica_eV": -1.049, "slab_gap_eV": 4.235, "highest_filled_state_shares": {"O": 0.95, "Si": 0.0, "Hf": 0.02, "Li": 0.02, "Eu": 0.02}, "lowest_empty_state_shares": {"O": 0.15, "Si": 0.0, "Hf": 0.85, "Li": 0.0, "Eu": 0.0}, "threshold_shift_V": -0.792, "largest_force_left_eV_per_angstrom": 0.103, "dopants": {"Eu": {"effective_coordination_number": 5.21, "oxygen_bond_angstrom": 2.282, "share_of_its_oxygens_on_Si": 0.64, "share_of_its_oxygens_on_Hf": 0.45}, "Li": {"effective_coordination_number": 3.18, "oxygen_bond_angstrom": 1.964, "share_of_its_oxygens_on_Si": 0.81, "share_of_its_oxygens_on_Hf": 0.31}}, "Si_O_Si_bridges": 43, "oxygens_on_one_Si": 11, "O_O_bonds": 0}, "structure_from_the_learned_potentials": {"cell_angstrom": [10.5, 10.5, 28.0], "elements": "O Si O Si O O Si Si O Si O Si O O O O Si O O O O Si Si O O O Si O O O O O Si O O O O Si O O O O Si O O Si Si Si O O O Si O O Si O O O O O O Si Si O O O O O Si Si Si Si O Hf O O Hf O O O Hf Hf O O O Hf O Hf O Hf O O Hf O O O O Hf O O O O O Hf Hf O O Hf Hf O O Hf Hf O Hf O O Hf O O O O O O O O Hf O Hf O Hf O O O O O O Hf O O O Hf Hf Hf Li O Li O O O Li Li Eu Eu Li Li O O", "tags": "00111000011111000101011110011001010101110110101111110011011000000000001111222222211212111121222212111111212122222222212111122221112212121111211111111111111111", "positions_angstrom": [[10.264, 2.8, 5.38], [2.263, 7.018, 6.924], [5.662, 5.411, 12.181], [7.2, 0.765, 12.13], [2.849, 0.102, 12.214], [3.798, 2.827, 8.169], [10.419, 5.594, 7.42], [8.931, 3.667, 5.888], [3.517, 6.931, 5.921], [4.889, 5.478, 10.802], [5.227, 1.737, 9.902], [3.904, 2.657, 9.763], [9.182, 2.452, 9.857], [4.729, 9.756, 10.54], [2.628, 7.058, 8.504], [5.298, 7.05, 7.745], [6.586, 6.3, 8.337], [7.722, 10.376, 13.334], [7.691, 7.498, 8.402], [8.975, 6.59, 10.529], [1.378, 5.684, 6.741], [2.95, 1.969, 14.772], [4.384, 10.158, 12.084], [0.336, 2.379, 12.038], [0.742, 0.3, 10.968], [4.754, 1.205, 6.228], [3.985, 2.627, 6.565], [7.173, 0.196, 10.577], [3.77, 0.602, 14.897], [5.816, 10.239, 8.198], [1.142, 0.468, 6.01], [3.712, 6.623, 10.802], [9.658, 3.0, 8.45], [4.687, 8.969, 13.125], [2.437, 2.69, 6.016], [2.332, 2.226, 13.254], [10.167, 6.987, 8.196], [10.196, 5.889, 11.418], [4.174, 4.119, 10.361], [5.54, 0.845, 12.522], [7.506, 3.908, 5.102], [1.678, 8.412, 10.508], [5.77, 0.218, 9.743], [3.308, 9.922, 7.32], [9.404, 4.431, 11.615], [5.055, 7.336, 6.158], [0.679, 9.579, 9.947], [9.092, 7.589, 9.241], [6.193, 5.77, 9.805], [8.05, 2.187, 12.12], [9.639, 8.988, 9.806], [3.863, 6.979, 15.453], [1.452, 8.335, 6.416], [1.031, 9.946, 8.416], [2.279, 6.974, 10.093], [2.607, 2.096, 10.529], [5.306, 8.948, 5.934], [1.123, 5.893, 10.588], [4.879, 6.191, 14.562], [5.923, 6.235, 5.292], [10.247, 4.506, 8.602], [1.723, 9.815, 6.995], [6.281, 4.722, 5.863], [6.855, 5.044, 7.353], [4.933, 3.802, 5.935], [8.547, 2.899, 7.271], [9.44, 5.187, 6.198], [0.447, 2.175, 7.865], [0.943, 2.064, 6.295], [4.836, 10.209, 6.892], [1.794, 1.378, 11.784], [9.4, 2.793, 11.429], [0.51, 4.486, 14.964], [0.561, 3.488, 16.638], [0.606, 6.336, 22.834], [0.6, 8.778, 22.896], [9.355, 2.39, 22.473], [2.351, 6.386, 20.876], [4.101, 6.335, 22.833], [2.352, 1.138, 20.892], [2.351, 7.632, 22.465], [4.282, 3.969, 17.016], [3.892, 2.349, 18.293], [9.352, 9.11, 21.083], [6.174, 8.148, 18.144], [5.854, 2.39, 22.474], [4.192, 0.047, 19.285], [5.856, 1.449, 18.689], [0.521, 10.406, 19.252], [2.398, 6.059, 18.625], [5.849, 6.39, 20.875], [0.62, 5.214, 19.315], [0.604, 4.973, 21.358], [2.352, 3.856, 21.076], [7.603, 8.778, 22.898], [0.603, 3.535, 22.892], [7.554, 0.104, 19.196], [9.352, 7.634, 22.466], [2.21, 4.372, 17.418], [3.829, 7.612, 18.958], [4.391, 8.517, 15.85], [6.032, 5.189, 17.186], [9.17, 2.7, 17.039], [9.579, 6.35, 18.711], [4.102, 10.225, 21.374], [5.804, 0.044, 17.185], [9.355, 6.386, 20.879], [2.293, 1.125, 18.765], [7.604, 10.226, 21.376], [5.854, 3.861, 21.079], [7.604, 1.093, 22.851], [2.353, 2.388, 22.474], [0.602, 10.225, 21.374], [9.356, 3.856, 21.074], [7.606, 4.972, 21.355], [0.606, 1.091, 22.85], [4.1, 8.776, 22.894], [9.371, 1.413, 18.737], [4.104, 1.09, 22.849], [7.632, 2.636, 19.113], [4.16, 4.993, 19.207], [9.31, 5.264, 17.092], [2.355, 9.99, 17.467], [5.854, 9.114, 21.086], [7.606, 3.535, 22.888], [5.853, 1.142, 20.892], [5.852, 7.632, 22.465], [0.965, 7.268, 17.807], [7.642, 9.37, 17.458], [0.006, 8.76, 15.502], [4.102, 4.972, 21.357], [2.351, 9.111, 21.083], [7.637, 5.458, 19.175], [9.353, 1.137, 20.893], [0.722, 2.345, 18.549], [7.601, 6.338, 22.829], [1.682, 2.021, 15.839], [0.393, 9.195, 17.354], [7.457, 9.017, 15.59], [9.344, 0.089, 17.22], [4.102, 3.533, 22.89], [7.668, 3.968, 17.608], [4.272, 9.152, 17.775], [5.642, 6.375, 18.766], [7.452, 5.452, 11.371], [2.433, 7.296, 14.768], [0.923, 3.476, 13.486], [9.134, 8.197, 18.18], [10.341, 6.586, 12.825], [3.713, 6.178, 16.886], [8.94, 9.541, 14.552], [5.104, 7.094, 13.005], [0.416, 6.668, 14.871], [5.807, 10.108, 14.722], [4.91, 4.587, 13.771], [2.953, 9.295, 14.375], [3.904, 3.288, 15.158], [6.071, 2.752, 17.101]]}, "structure_after_r2SCAN": {"cell_angstrom": [10.5, 10.5, 28.0], "elements": "O Si O Si O O Si Si O Si O Si O O O O Si O O O O Si Si O O O Si O O O O O Si O O O O Si O O O O Si O O Si Si Si O O O Si O O Si O O O O O O Si Si O O O O O Si Si Si Si O Hf O O Hf O O O Hf Hf O O O Hf O Hf O Hf O O Hf O O O O Hf O O O O O Hf Hf O O Hf Hf O O Hf Hf O Hf O O Hf O O O O O O O O Hf O Hf O Hf O O O O O O Hf O O O Hf Hf Hf Li O Li O O O Li Li Eu Eu Li Li O O", "tags": "00111000011111000101011110011001010101110110101111110011011000000000001111222222211212111121222212111111212122222222212111122221112212121111211111111111111111", "positions_angstrom": [[10.264, 2.8, 5.38], [2.263, 7.018, 6.924], [5.677, 5.385, 12.188], [7.26, 0.716, 12.121], [2.911, 0.1, 12.204], [3.798, 2.827, 8.169], [10.419, 5.594, 7.42], [8.931, 3.667, 5.888], [3.517, 6.931, 5.921], [4.907, 5.465, 10.804], [5.221, 1.705, 9.909], [3.915, 2.647, 9.764], [9.193, 2.442, 9.858], [4.785, 9.708, 10.559], [2.628, 7.058, 8.504], [5.298, 7.05, 7.745], [6.586, 6.3, 8.337], [7.808, 10.311, 13.305], [7.691, 7.498, 8.402], [9.0, 6.589, 10.536], [1.378, 5.684, 6.741], [2.988, 1.918, 14.824], [4.431, 10.12, 12.101], [0.362, 2.364, 12.033], [0.781, 0.28, 10.987], [4.754, 1.205, 6.228], [3.985, 2.627, 6.565], [7.21, 0.186, 10.556], [3.806, 0.547, 14.921], [5.816, 10.239, 8.198], [1.142, 0.468, 6.01], [3.722, 6.602, 10.797], [9.658, 3.0, 8.45], [4.719, 8.925, 13.143], [2.437, 2.69, 6.016], [2.329, 2.169, 13.316], [10.167, 6.987, 8.196], [10.216, 5.87, 11.421], [4.218, 4.104, 10.352], [5.607, 0.793, 12.528], [7.506, 3.908, 5.102], [1.676, 8.393, 10.504], [5.789, 0.197, 9.748], [3.308, 9.922, 7.32], [9.414, 4.414, 11.599], [5.055, 7.336, 6.158], [0.688, 9.574, 9.951], [9.095, 7.592, 9.243], [6.209, 5.776, 9.811], [8.089, 2.153, 12.135], [9.644, 8.992, 9.806], [3.96, 6.911, 15.49], [1.452, 8.335, 6.416], [1.031, 9.946, 8.416], [2.288, 6.96, 10.093], [2.624, 2.111, 10.555], [5.306, 8.948, 5.934], [1.139, 5.872, 10.586], [5.015, 6.156, 14.608], [5.923, 6.235, 5.292], [10.247, 4.506, 8.602], [1.723, 9.815, 6.995], [6.281, 4.722, 5.863], [6.855, 5.044, 7.353], [4.933, 3.802, 5.935], [8.547, 2.899, 7.271], [9.44, 5.187, 6.198], [0.447, 2.175, 7.865], [0.943, 2.064, 6.295], [4.836, 10.209, 6.892], [1.83, 1.361, 11.807], [9.426, 2.775, 11.43], [0.594, 4.394, 15.03], [0.639, 3.432, 16.715], [0.695, 6.297, 22.851], [0.69, 8.738, 22.913], [9.445, 2.351, 22.49], [2.441, 6.346, 20.892], [4.191, 6.296, 22.849], [2.442, 1.098, 20.908], [2.441, 7.592, 22.481], [4.355, 3.91, 17.077], [3.98, 2.29, 18.344], [9.442, 9.071, 21.099], [6.27, 8.09, 18.176], [5.944, 2.35, 22.49], [4.286, -0.006, 19.317], [5.942, 1.393, 18.722], [0.616, 10.352, 19.286], [2.479, 6.005, 18.645], [5.939, 6.35, 20.892], [0.707, 5.172, 19.341], [0.694, 4.933, 21.374], [2.442, 3.816, 21.093], [7.693, 8.739, 22.914], [0.693, 3.495, 22.909], [7.643, 0.052, 19.234], [9.442, 7.594, 22.483], [2.294, 4.3, 17.48], [3.924, 7.543, 18.944], [4.458, 8.453, 15.909], [6.105, 5.122, 17.246], [9.256, 2.641, 17.1], [9.668, 6.297, 18.741], [4.192, 10.185, 21.39], [5.906, -0.012, 17.227], [9.445, 6.346, 20.896], [2.384, 1.069, 18.791], [7.694, 10.186, 21.393], [5.944, 3.821, 21.095], [7.694, 1.053, 22.867], [2.443, 2.348, 22.491], [0.692, 10.185, 21.391], [9.446, 3.816, 21.091], [7.696, 4.933, 21.372], [0.696, 1.051, 22.867], [4.19, 8.737, 22.911], [9.454, 1.358, 18.773], [4.194, 1.051, 22.866], [7.709, 2.58, 19.147], [4.244, 4.957, 19.233], [9.402, 5.195, 17.14], [2.456, 9.926, 17.53], [5.944, 9.075, 21.103], [7.696, 3.496, 22.905], [5.943, 1.102, 20.908], [5.942, 7.593, 22.481], [1.05, 7.208, 17.822], [7.738, 9.314, 17.509], [0.146, 8.779, 15.553], [4.192, 4.932, 21.374], [2.441, 9.071, 21.1], [7.735, 5.399, 19.204], [9.443, 1.097, 20.91], [0.806, 2.272, 18.597], [7.691, 6.298, 22.845], [1.753, 1.964, 15.93], [0.487, 9.148, 17.412], [7.592, 8.958, 15.639], [9.432, 0.033, 17.281], [4.192, 3.494, 22.907], [7.749, 3.909, 17.65], [4.374, 9.103, 17.817], [5.734, 6.326, 18.8], [7.473, 5.437, 11.394], [2.542, 7.221, 14.765], [0.927, 3.416, 13.526], [9.226, 8.134, 18.201], [10.367, 6.534, 12.846], [3.773, 6.081, 16.898], [9.052, 9.524, 14.579], [5.148, 7.062, 13.028], [0.475, 6.618, 14.932], [5.902, 10.068, 14.76], [4.956, 4.542, 13.803], [3.011, 9.231, 14.437], [3.961, 3.229, 15.212], [6.15, 2.694, 17.148]]}, "run_times": ["melt and quench of 2 cells with the learned potential PET-MAD, 64 runs (158 atoms): 2,385 to 8,023 s each on 4 vCPUs (AMD EPYC, Intel Xeon).", "r²SCAN relaxation in VASP, 128 runs (158 atoms): 841 to 3,343 s each on 16 vCPUs (AMD EPYC, Intel Xeon).", "HSE06 single point in VASP, 4 runs (158 atoms): 1,158 to 1,667 s each on 16 vCPUs (AMD EPYC, Intel Xeon)."]}